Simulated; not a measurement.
{"formula": "TlAg2InCl6", "space_group": "R3", "property": "effective masses", "method": {"name": "r²SCAN+rVV10 without spin–orbit coupling or phonons, as the bare bands' conductivity masses, averaged over each edge's carriers at 300 K", "program": "The DFT code and BoltzTraP2 26.3.1", "known_error": "In our tests against HSE06 with spin–orbit coupling, r²SCAN's mean masses were 8% off for the electrons of 12 semiconductors and 13% off for the holes of nine, which were mostly too light."}, "notes": ["A carrier's mass is the harmonic mean over directions.", "The distance to the next band is the least at one k-point, among the states within 0.1 eV of the edge.", "Spin–orbit coupling on its heavy atoms can change the masses markedly.", "Coordinates of k are in the reciprocal axes of the conventional cell.", "The remaining notes are on the crystal's structure and ground state.", "r²SCAN+rVV10 puts Cu's and Ag's filled d levels too high, so such a compound's gap is typically 1 to 2 eV too narrow, and can close."], "values": {"electron_mass_mₑ": 1.2, "electron_masses_by_direction_mₑ": {"in the ab plane": 0.91, "along c": 2.9}, "electron_density_of_states_mass_mₑ": 1.2, "effective_density_of_conduction_states_at_300_K_per_cm3": 3.5e+19, "conduction_bottom_at": "Γ", "distance_to_the_next_conduction_band_eV": 1.2, "hole_mass_mₑ": 1.9, "hole_masses_by_direction_mₑ": {"in the ab plane": 2.1, "along c": 1.5}, "hole_density_of_states_mass_mₑ": 5.7, "effective_density_of_valence_states_at_300_K_per_cm3": 3.4e+20, "valence_top_at": "zone-boundary point k = (0, 0.5, 1)", "distance_to_the_next_valence_band_eV": 0.0}, "structure": {"cell": {"a": 6.854, "c": 19.068}, "sites": [["Tl", "3a", 0, 0, 0], ["Ag", "3a", 0, 0, 0.1824], ["Ag", "3a", 0, 0, 0.7113], ["In", "3a", 0, 0, 0.5227], ["Cl", "9b", 0.0138, 0.3159, 0.4499], ["Cl", "9b", 0.0833, 0.7361, 0.2717]], "relaxed_in": "r²SCAN+rVV10", "starting_structure": "a calculated one from the Alexandria database"}, "ground_state": {"method": "r²SCAN+rVV10", "program": "dft", "energy_above_hull_meV_per_atom": 36, "magnetic_order": "none"}, "run_times": {"this_property": ["r²SCAN+rVV10 single point with band energies (10 atoms, 50 k-points, bands at 40 k-points): 39 s on 4 vCPUs (Intel Xeon).", "r²SCAN+rVV10 single point with band energies, 4 runs (10 atoms, 50 k-points): from 14 s (bands at 287 k-points) to 33 s (bands at 320 k-points) on 16 vCPUs (Intel Xeon), summing to 89 s.", "BoltzTraP2, band interpolation and Boltzmann transport (10 atoms, 3 bands, 548 irreducible k-points): 5 s on 4 vCPUs (AMD EPYC).", "Together these used 27 vCPU-minutes."]}}